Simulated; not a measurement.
{"material": "HfOs on AlN(10-10)", "family": "contacts to nitride semiconductors", "design": {"semiconductor": "AlN", "face": "(10-10)", "contact": "HfOs"}, "name": "HfOs on AlN(10-10)", "semiconductor": "AlN", "semiconductor_face": "(10-10)", "contact": "HfOs", "contact_structure": "relaxed from COD 1523505", "contact_space_group": "Pm-3m", "spin": "none, so any magnetic order is left out", "terminating_element": null, "segregated_element": null, "method": "Periodic cells of alternating semiconductor and contact, each with two interfaces and its own orientation of the contact, which takes the strain. The learned potential PET-MAD chose each cell's endings and arrangement. Our DFT code then relaxed all but the semiconductor's middle in r²SCAN (PAW, 480 eV). A barrier joins r²SCAN's Fermi level to the bulk's HSE06 band edges through the electrostatic potential in that middle, with spin–orbit coupling in the valence edge. It and the interface energy are means of the cell's two interfaces. The interface energy is against the bulk semiconductor and the strained contact, whose strain energy is the learned potential's, at the chemical potentials given, which are in the middle of any range that is left free, and against the pure element for any added atoms. That with no reservoir has each cell at the potentials that favour it least, of those that the two crystals allow. A relaxation has settled once its forces are under 0.12 eV/Å and the next step promises under 0.03 eV, or once they are under 0.35 eV/Å and two steps have gained under 0.03 eV.", "check_against_measurements": {"summary": "This method failed its comparison with measurements on such contacts. Against published electron barriers of 13 contacts on GaN and AlN, it was 1.16 eV off (root mean square), though studies of n-type and p-type layers differ by more than that among themselves. Within one study, the difference between two contacts was 1.00 eV off, which is worse than the 0.42 eV of predicting none. AlGaN₂, BN, most compounds and interface energies are unchecked. That comparison came before the search was made to favour stoichiometric faces, and a rerun of most of its cases was still worse than predicting none. The calculated gaps of GaN and AlN are 3.15 and 5.61 eV, against a measured 3.43 (Liu et al., MRS Proceedings) and 6.02 (Physical Review B 82, 075208, 2010). So these values are this method's, and aren't known to be a real contact's.", "properties": {}}, "notes": ["with one cell, the barrier is that of the arrangement found, and another search could give a different one", "every interface is clean and at 0 K; the search lets the outer 3 to 4 Å of each crystal mix, which for a reactive metal can take up most or all of the contact, as that may be only 11 Å thick", "the search is short and can miss the lowest arrangement, and the barriers have no image lowering or band bending", "the k-mesh is shifted to leave out the zone's centre, so states at a band's very edge aren't sampled; a negative barrier means that the Fermi level lies in the band, and its size is rough", "VASP supplied the band edges' small steps from the k-mesh to the true extrema, and the spin–orbit shift", "in choosing the cells, any more or less N than a stoichiometric face has was priced at whichever end of the semiconductor's range of chemical potentials favours it least"], "electron_barrier_eV": 3.04, "hole_barrier_eV": 2.57, "hse06_band_gap_eV": 5.61, "interface_energy_J_per_m2": 2.52, "interface_energy_with_no_reservoir_J_per_m2": 3.12, "values_are": "means over the cells", "cells_without_a_result": 0, "barrier_standard_error_eV": 0.27, "barrier_standard_error_is": "from the 0.27 eV by which such a contact's cells usually scatter", "chemical_potentials_against_the_elements_eV": {"Al": -1.63, "N": -1.63, "Hf": -0.77, "Os": -0.77}, "cells": [{"contact_face": "(100)", "contact_strains_percent": [2.2, -4.3], "area_angstrom2": 61.8, "formula": "Al80Hf30N80Os24", "electron_barrier_eV": 3.04, "hole_barrier_eV": 2.57, "interface_energy_J_per_m2": 2.52, "k_mesh": [4, 4, 1], "largest_force_eV_per_angstrom": 0.078, "relaxation_settled": true, "thickest_mixed_layer_angstrom": 0.0, "contact_atoms": 54, "contact_atoms_over_3.6_angstrom_from_the_semiconductors": 34, "structure_from_the_learned_potential": {"lattice_angstrom": [[6.212, 0.0, 0.0], [0.0, 9.947, 0.0], [1.542, 2.485, 42.624]], "species": ["Hf", "Hf", "Hf", "Hf", "Hf", "Hf", "Os", "Os", "Os", "Os", "Os", "Os", "Hf", "Hf", "Hf", "Hf", "Hf", "Hf", "N", "N", "N", "N", "Al", "Al", "Al", "Al", "Al", "Al", "N", "N", "Al", "Al", "N", "N", "N", "N", "Al", "Al", "N", "N", "Al", "Al", "Al", "Al", "N", "N", "Al", "Al", "N", "N", "N", "N", "N", "N", "Al", "Al", "Al", "Al", "Al", "N", "Al", "N", "Al", "N", "Al", "N", "Al", "N", "Al", "N", "Al", "N", "Al", "N", "Al", "N", "Al", "N", "Al", "N", "Al", "N", "Al", "N", "Al", "N", "Al", "N", "Al", "N", "Al", "N", "Al", "N", "Al", "N", "Al", "N", "Al", "N", "Al", "N", "Al", "N", "Al", "N", "Al", "N", "Al", "N", "Al", "N", "Al", "N", "Al", "N", "Al", "N", "Al", "N", "Al", "N", "Al", "N", "Al", "N", "Al", "N", "Al", "N", "Al", "N", "Al", "N", "Al", "N", "Al", "N", "Al", "Al", "Al", "Al", "N", "N", "N", "N", "N", "N", "Al", "Al", "N", "N", "Al", "Al", "Al", "Al", "N", "N", "Al", "Al", "N", "N", "N", "N", "Al", "Al", "N", "N", "Al", "Al", "Al", "Al", "Al", "Al", "N", "N", "N", "N", "Hf", "Hf", "Hf", "Hf", "Hf", "Hf", "Os", "Os", "Os", "Os", "Os", "Os", "Hf", "Hf", "Hf", "Hf", "Hf", "Hf", "Os", "Os", "Os", "Os", "Os", "Os", "Hf", "Hf", "Hf", "Hf", "Hf", "Hf", "Os", "Os", "Os", "Os", "Os", "Os"], "cartesian_positions_angstrom": [[1.561, 3.107, -18.166], [4.667, 3.107, -18.166], [4.666, 9.698, -17.972], [1.56, 9.698, -17.972], [4.667, 6.46, -17.975], [1.561, 6.46, -17.975], [6.217, 4.772, -16.507], [3.111, 4.772, -16.507], [0.005, 1.439, -16.445], [3.111, 1.439, -16.445], [6.214, 8.088, -16.243], [3.108, 8.088, -16.243], [1.558, 3.124, -15.055], [4.664, 3.124, -15.055], [4.659, 6.311, -14.523], [1.553, 6.311, -14.523], [1.553, 9.816, -14.505], [4.659, 9.816, -14.505], [0.0, 5.992, -13.1], [3.106, 5.992, -13.1], [3.105, 0.106, -12.955], [-0.001, 0.106, -12.955], [3.108, 2.066, -12.922], [0.002, 2.066, -12.922], [0.001, 7.972, -12.871], [3.107, 7.972, -12.871], [-0.001, 5.052, -11.414], [3.104, 5.052, -11.414], [-0.001, 3.071, -11.316], [3.105, 3.071, -11.316], [3.104, 9.914, -11.057], [-0.002, 9.914, -11.057], [-0.002, 8.067, -11.012], [3.104, 8.067, -11.012], [1.551, 5.525, -10.414], [4.657, 5.525, -10.414], [4.658, 2.547, -10.344], [1.552, 2.547, -10.344], [4.657, 0.644, -10.28], [1.551, 0.644, -10.28], [1.551, 7.412, -10.235], [4.657, 7.412, -10.235], [1.552, 4.976, -8.567], [4.658, 4.976, -8.567], [4.658, 3.09, -8.552], [1.552, 3.09, -8.552], [4.658, 9.957, -8.474], [1.552, 9.957, -8.474], [1.552, 8.052, -8.472], [4.658, 8.052, -8.472], [-0.001, 5.564, -7.658], [3.105, 5.564, -7.658], [3.105, 0.606, -7.611], [-0.001, 0.606, -7.611], [3.105, 2.506, -7.632], [-0.001, 2.506, -7.632], [-0.001, 7.463, -7.592], [3.105, 7.463, -7.592], [3.106, 0.013, -5.814], [3.106, 8.061, -5.819], [3.106, 4.986, -5.838], [3.106, 3.088, -5.844], [6.212, 0.013, -5.814], [6.212, 8.061, -5.819], [6.212, 4.986, -5.838], [6.212, 3.088, -5.844], [1.553, 7.475, -4.931], [1.553, 5.576, -4.931], [1.553, 2.501, -4.931], [1.553, 0.602, -4.931], [4.659, 7.475, -4.931], [4.659, 5.576, -4.931], [4.659, 2.501, -4.931], [4.659, 0.602, -4.931], [4.659, 0.014, -3.138], [4.659, 8.062, -3.138], [4.659, 4.988, -3.138], [4.659, 3.089, -3.138], [1.553, 0.014, -3.138], [1.553, 8.062, -3.138], [1.553, 4.988, -3.138], [1.553, 3.089, -3.138], [3.106, 7.475, -2.242], [3.106, 5.576, -2.242], [3.106, 2.501, -2.242], [3.106, 0.602, -2.242], [6.212, 7.475, -2.242], [6.212, 5.576, -2.242], [6.212, 2.501, -2.242], [6.212, 0.602, -2.242], [6.212, 0.014, -0.448], [6.212, 8.062, -0.448], [6.212, 4.988, -0.448], [6.212, 3.089, -0.448], [3.106, 0.014, -0.448], [3.106, 8.062, -0.448], [3.106, 4.988, -0.448], [3.106, 3.089, -0.448], [4.659, 7.475, 0.448], [4.659, 5.576, 0.448], [4.659, 2.501, 0.448], [4.659, 0.602, 0.448], [1.553, 7.475, 0.448], [1.553, 5.576, 0.448], [1.553, 2.501, 0.448], [1.553, 0.602, 0.448], [1.553, 0.014, 2.242], [1.553, 8.062, 2.242], [1.553, 4.988, 2.242], [1.553, 3.089, 2.242], [4.659, 0.014, 2.242], [4.659, 8.062, 2.242], [4.659, 4.988, 2.242], [4.659, 3.089, 2.242], [6.212, 7.475, 3.138], [6.212, 5.576, 3.138], [6.212, 2.501, 3.138], [6.212, 0.602, 3.138], [3.106, 7.475, 3.138], [3.106, 5.576, 3.138], [3.106, 2.501, 3.138], [3.106, 0.602, 3.138], [3.106, 0.014, 4.931], [3.106, 8.062, 4.931], [3.106, 4.988, 4.931], [3.106, 3.089, 4.931], [6.212, 0.014, 4.931], [6.212, 8.062, 4.931], [6.212, 4.988, 4.931], [6.212, 3.089, 4.931], [1.553, 7.474, 5.838], [1.553, 5.576, 5.843], [1.553, 2.501, 5.814], [1.553, 0.601, 5.819], [4.659, 7.474, 5.838], [4.658, 5.576, 5.843], [4.659, 2.501, 5.814], [4.659, 0.601, 5.819], [4.66, 9.952, 7.593], [1.554, 9.952, 7.593], [4.66, 4.995, 7.632], [1.554, 4.995, 7.632], [1.554, 3.095, 7.611], [4.66, 3.095, 7.611], [4.66, 8.052, 7.659], [1.554, 8.052, 7.658], [6.213, 0.594, 8.472], [3.107, 0.594, 8.472], [0.001, 2.499, 8.474], [3.107, 2.499, 8.474], [3.107, 5.58, 8.55], [6.212, 5.58, 8.55], [3.107, 7.466, 8.568], [6.213, 7.466, 8.568], [0.002, 9.902, 10.236], [3.108, 9.902, 10.236], [0.002, 3.134, 10.28], [3.108, 3.133, 10.28], [3.107, 5.037, 10.342], [0.001, 5.037, 10.342], [3.108, 8.015, 10.414], [0.003, 8.015, 10.414], [1.554, 0.612, 11.013], [4.66, 0.612, 11.013], [1.555, 2.459, 11.057], [4.661, 2.459, 11.057], [4.66, 5.561, 11.314], [1.554, 5.561, 11.314], [4.662, 7.542, 11.414], [1.556, 7.542, 11.414], [4.665, 0.516, 12.873], [1.559, 0.516, 12.873], [4.662, 4.563, 12.924], [1.556, 4.563, 12.924], [1.554, 2.598, 12.956], [4.66, 2.598, 12.956], [4.661, 8.484, 13.1], [1.555, 8.484, 13.1], [3.107, 2.362, 14.506], [0.001, 2.362, 14.506], [3.11, 8.8, 14.526], [0.004, 8.8, 14.526], [0.001, 5.609, 15.064], [3.106, 5.608, 15.064], [4.657, 0.63, 16.247], [1.551, 0.63, 16.247], [4.66, 3.923, 16.454], [1.554, 3.923, 16.454], [4.659, 7.262, 16.512], [1.553, 7.262, 16.512], [3.107, 8.946, 17.98], [0.001, 8.947, 17.98], [0.0, 2.235, 17.98], [3.106, 2.235, 17.98], [0.001, 5.593, 18.172], [3.107, 5.593, 18.172], [1.552, 7.284, 19.702], [1.552, 3.892, 19.692], [1.551, 0.618, 19.657], [4.658, 7.284, 19.702], [4.657, 3.892, 19.692], [4.657, 0.618, 19.657], [-0.001, 5.589, 21.315], [-0.002, 2.261, 21.316], [-0.001, 8.92, 21.315], [3.105, 5.589, 21.315], [3.104, 2.261, 21.316], [3.105, 8.92, 21.315], [1.551, 7.283, 22.928], [1.55, 3.892, 22.939], [1.55, 0.618, 22.975], [4.656, 7.283, 22.928], [4.656, 3.892, 22.939], [4.656, 0.618, 22.975]]}, "structure_relaxed_in_r2scan": {"lattice_angstrom": [[6.212, 0.0, 0.0], [0.0, 9.947, 0.0], [1.552, 2.49, 42.692]], "species": ["Hf", "Hf", "Hf", "Hf", "Hf", "Hf", "Os", "Os", "Os", "Os", "Os", "Os", "Hf", "Hf", "Hf", "Hf", "Hf", "Hf", "N", "N", "N", "N", "Al", "Al", "Al", "Al", "Al", "Al", "N", "N", "Al", "Al", "N", "N", "N", "N", "Al", "Al", "N", "N", "Al", "Al", "Al", "Al", "N", "N", "Al", "Al", "N", "N", "N", "N", "N", "N", "Al", "Al", "Al", "Al", "Al", "N", "Al", "N", "Al", "N", "Al", "N", "Al", "N", "Al", "N", "Al", "N", "Al", "N", "Al", "N", "Al", "N", "Al", "N", "Al", "N", "Al", "N", "Al", "N", "Al", "N", "Al", "N", "Al", "N", "Al", "N", "Al", "N", "Al", "N", "Al", "N", "Al", "N", "Al", "N", "Al", "N", "Al", "N", "Al", "N", "Al", "N", "Al", "N", "Al", "N", "Al", "N", "Al", "N", "Al", "N", "Al", "N", "Al", "N", "Al", "N", "Al", "N", "Al", "N", "Al", "N", "Al", "N", "Al", "N", "Al", "Al", "Al", "Al", "N", "N", "N", "N", "N", "N", "Al", "Al", "N", "N", "Al", "Al", "Al", "Al", "N", "N", "Al", "Al", "N", "N", "N", "N", "Al", "Al", "N", "N", "Al", "Al", "Al", "Al", "Al", "Al", "N", "N", "N", "N", "Hf", "Hf", "Hf", "Hf", "Hf", "Hf", "Os", "Os", "Os", "Os", "Os", "Os", "Hf", "Hf", "Hf", "Hf", "Hf", "Hf", "Os", "Os", "Os", "Os", "Os", "Os", "Hf", "Hf", "Hf", "Hf", "Hf", "Hf", "Os", "Os", "Os", "Os", "Os", "Os"], "cartesian_positions_angstrom": [[1.554, 3.095, -18.194], [4.66, 3.095, -18.194], [4.66, 9.68, -18.0], [1.554, 9.68, -18.0], [4.66, 6.452, -18.01], [1.554, 6.452, -18.01], [6.213, 4.753, -16.531], [3.107, 4.753, -16.531], [0.001, 1.44, -16.479], [3.107, 1.44, -16.479], [6.213, 8.081, -16.292], [3.107, 8.081, -16.292], [1.554, 3.12, -15.138], [4.66, 3.12, -15.138], [4.66, 6.319, -14.545], [1.554, 6.318, -14.545], [1.554, 9.76, -14.546], [4.66, 9.76, -14.546], [0.001, 5.982, -13.102], [3.107, 5.982, -13.102], [3.107, 0.154, -12.968], [0.001, 0.154, -12.968], [3.107, 2.096, -12.941], [0.001, 2.096, -12.941], [0.001, 7.945, -12.858], [3.107, 7.945, -12.858], [0.001, 5.054, -11.416], [3.106, 5.054, -11.416], [0.001, 3.076, -11.305], [3.107, 3.076, -11.305], [3.107, 9.927, -11.077], [0.001, 9.927, -11.077], [0.001, 8.083, -11.005], [3.106, 8.083, -11.005], [1.554, 5.534, -10.399], [4.659, 5.534, -10.399], [4.66, 2.553, -10.345], [1.554, 2.553, -10.345], [4.66, 0.652, -10.279], [1.554, 0.652, -10.279], [1.554, 7.423, -10.242], [4.66, 7.423, -10.242], [1.553, 4.983, -8.575], [4.659, 4.983, -8.575], [4.659, 3.095, -8.541], [1.553, 3.095, -8.541], [4.659, 9.962, -8.491], [1.553, 9.962, -8.491], [1.553, 8.057, -8.466], [4.659, 8.057, -8.466], [0.0, 5.569, -7.652], [3.106, 5.569, -7.652], [3.106, 0.609, -7.61], [0.0, 0.609, -7.61], [3.106, 2.509, -7.636], [0.0, 2.509, -7.636], [0.0, 7.467, -7.597], [3.106, 7.467, -7.597], [3.106, 0.014, -5.822], [3.106, 8.063, -5.813], [3.106, 4.987, -5.844], [3.106, 3.089, -5.836], [6.212, 0.014, -5.822], [6.212, 8.063, -5.813], [6.212, 4.987, -5.844], [6.212, 3.089, -5.836], [1.553, 7.475, -4.931], [1.553, 5.576, -4.931], [1.553, 2.501, -4.931], [1.553, 0.602, -4.931], [4.659, 7.475, -4.931], [4.659, 5.576, -4.931], [4.659, 2.501, -4.931], [4.659, 0.602, -4.931], [4.659, 0.014, -3.138], [4.659, 8.062, -3.138], [4.659, 4.988, -3.138], [4.659, 3.089, -3.138], [1.553, 0.014, -3.138], [1.553, 8.062, -3.138], [1.553, 4.988, -3.138], [1.553, 3.089, -3.138], [3.106, 7.475, -2.242], [3.106, 5.576, -2.242], [3.106, 2.501, -2.242], [3.106, 0.602, -2.242], [6.212, 7.475, -2.242], [6.212, 5.576, -2.242], [6.212, 2.501, -2.242], [6.212, 0.602, -2.242], [6.212, 0.014, -0.448], [6.212, 8.062, -0.448], [6.212, 4.988, -0.448], [6.212, 3.089, -0.448], [3.106, 0.014, -0.448], [3.106, 8.062, -0.448], [3.106, 4.988, -0.448], [3.106, 3.089, -0.448], [4.659, 7.475, 0.448], [4.659, 5.576, 0.448], [4.659, 2.501, 0.448], [4.659, 0.602, 0.448], [1.553, 7.475, 0.448], [1.553, 5.576, 0.448], [1.553, 2.501, 0.448], [1.553, 0.602, 0.448], [1.553, 0.014, 2.242], [1.553, 8.062, 2.242], [1.553, 4.988, 2.242], [1.553, 3.089, 2.242], [4.659, 0.014, 2.242], [4.659, 8.062, 2.242], [4.659, 4.988, 2.242], [4.659, 3.089, 2.242], [6.212, 7.475, 3.138], [6.212, 5.576, 3.138], [6.212, 2.501, 3.138], [6.212, 0.602, 3.138], [3.106, 7.475, 3.138], [3.106, 5.576, 3.138], [3.106, 2.501, 3.138], [3.106, 0.602, 3.138], [3.106, 0.014, 4.931], [3.106, 8.062, 4.931], [3.106, 4.988, 4.931], [3.106, 3.089, 4.931], [6.212, 0.014, 4.931], [6.212, 8.062, 4.931], [6.212, 4.988, 4.931], [6.212, 3.089, 4.931], [1.553, 7.474, 5.844], [1.553, 5.576, 5.836], [1.553, 2.501, 5.821], [1.553, 0.603, 5.812], [4.659, 7.474, 5.844], [4.659, 5.576, 5.836], [4.659, 2.501, 5.821], [4.659, 0.603, 5.812], [4.659, 9.954, 7.596], [1.553, 9.954, 7.596], [4.659, 4.997, 7.635], [1.553, 4.997, 7.635], [1.553, 3.097, 7.608], [4.659, 3.097, 7.608], [4.659, 8.056, 7.651], [1.553, 8.056, 7.651], [6.212, 0.598, 8.464], [3.106, 0.598, 8.464], [0.0, 2.502, 8.489], [3.106, 2.502, 8.489], [3.106, 5.583, 8.54], [6.212, 5.583, 8.54], [3.106, 7.47, 8.574], [6.212, 7.47, 8.574], [0.0, 9.911, 10.24], [3.106, 9.911, 10.24], [0.0, 3.14, 10.276], [3.106, 3.14, 10.276], [3.106, 5.041, 10.343], [0.0, 5.041, 10.343], [3.106, 8.022, 10.397], [0.0, 8.022, 10.397], [1.553, 0.625, 11.002], [4.659, 0.625, 11.002], [1.553, 2.468, 11.074], [4.659, 2.468, 11.074], [4.659, 5.564, 11.302], [1.553, 5.564, 11.302], [4.659, 7.542, 11.414], [1.553, 7.542, 11.414], [4.659, 0.487, 12.855], [1.553, 0.487, 12.855], [4.659, 4.584, 12.938], [1.553, 4.584, 12.938], [1.553, 2.643, 12.965], [4.659, 2.643, 12.965], [4.659, 8.471, 13.099], [1.553, 8.471, 13.099], [3.106, 2.302, 14.542], [0.0, 2.302, 14.542], [3.106, 8.808, 14.541], [0.0, 8.808, 14.541], [0.0, 5.61, 15.133], [3.106, 5.61, 15.133], [4.659, 0.623, 16.288], [1.553, 0.623, 16.288], [4.659, 3.93, 16.474], [1.553, 3.93, 16.474], [4.659, 7.242, 16.526], [1.553, 7.242, 16.526], [3.106, 8.942, 18.005], [0.0, 8.942, 18.005], [0.0, 2.223, 17.995], [3.106, 2.223, 17.994], [0.0, 5.585, 18.188], [3.106, 5.585, 18.188], [1.553, 7.273, 19.731], [1.553, 3.889, 19.718], [1.553, 0.614, 19.688], [4.659, 7.273, 19.731], [4.659, 3.889, 19.718], [4.659, 0.614, 19.688], [0.0, 5.585, 21.343], [0.0, 2.251, 21.343], [0.0, 8.922, 21.343], [3.106, 5.585, 21.343], [3.106, 2.251, 21.343], [3.106, 8.922, 21.343], [1.553, 7.272, 22.956], [1.553, 3.889, 22.969], [1.553, 0.614, 22.999], [4.659, 7.272, 22.956], [4.659, 3.889, 22.969], [4.659, 0.614, 22.999]]}}], "notes_on_the_results": {"notes": ["the search could add or remove atoms at the chemical potentials given, as if from a reservoir, and the interface energy includes what that gained; had the two crystals been their only source, with pure elements left over, the same cells would give 3.12 J/m², or less if those elements reacted in turn"]}, "run_times": ["structure search with the learned potential PET-MAD (214 atoms): 486 s on 16 vCPUs (Intel Xeon).", "r²SCAN relaxation in our DFT code (214 atoms): 312 s on 16 vCPUs (AMD EPYC).", "r²SCAN single point in our DFT code (214 atoms): 1,559 s on 16 vCPUs (AMD EPYC)."]}